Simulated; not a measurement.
{"formula": "CsMnI2Cl", "space_group": "P4/mmm", "property": "electric field gradients and quadrupole couplings", "method": {"name": "r²SCAN+U+rVV10 (U = 1.7 eV on Mn)", "program": "dft", "known_error": "In our tests on 74 crystals, none a known magnet or with a U, 83 quadrupole couplings lay typically 10% from the measured ones, but small ones can be far off, and in four salts with nearly degenerate d orbitals Fe's Mössbauer splittings were mostly 1.6 to 3 times too large."}, "notes": ["The gradients are for atoms at rest. Vzz is the tensor's principal value of largest size. A coupling is the size of eQVzz/h, for the isotope's tabulated quadrupole moment Q (Stone, IAEA, INDC(NDS)-0833, 2021).", "Spin–orbit coupling is left out, which can move the gradients at and beside I. In our tests it moved some heavy elements' by next to nothing, and Bi's in Bi₂Se₃ by over half.", "The gradients are those of the magnetic state, whose order, uneven filling of the orbitals or slight distortion can give a site a gradient or an asymmetry that the structure's symmetry forbids. Where it makes a site's atoms differ, the largest is given. An NQR line leaves out the hyperfine field of that order, which would split it.", "The remaining notes are on the crystal's structure and ground state.", "In our tests on five chlorides and bromides, the gap in r²SCAN with a U was up to 1.5 eV too narrow.", "With spin–orbit coupling a gap in r²SCAN+U+rVV10 is usually too narrow, so it needn't be nearer the real one than the gap without.", "r²SCAN+U+rVV10 can choose the wrong magnetic order, or give one to a crystal that really has none."], "caution": "The crystal's structure or ground state is in some doubt; see the notes after the results.", "structure": {"cell": {"a": 5.887, "c": 5}, "sites": [["Cs", "1a", 0, 0, 0], ["Mn", "1d", 0.5, 0.5, 0.5], ["I", "2e", 0, 0.5, 0.5], ["Cl", "1c", 0.5, 0.5, 0]], "relaxed_in": "r²SCAN+U+rVV10 (U = 1.7 eV on Mn)", "starting_structure": "a calculated one from the Alexandria database"}, "values": {"sites": {"Cs": {"Vzz_1e21_V_per_m2": -0.27, "asymmetry": 0.0, "isotope": "133Cs", "quadrupole_coupling_size_MHz": 0.022, "highest_NQR_line_MHz": 0.005}, "Mn": {"Vzz_1e21_V_per_m2": -2.91, "asymmetry": 0.0, "isotope": "55Mn", "quadrupole_coupling_size_MHz": 23.2, "highest_NQR_line_MHz": 6.96}, "I": {"Vzz_1e21_V_per_m2": 31.9, "asymmetry": 0.18, "isotope": "127I", "quadrupole_coupling_size_MHz": 531, "highest_NQR_line_MHz": 158}, "Cl": {"Vzz_1e21_V_per_m2": 12.6, "asymmetry": 0.0, "Vzz_axis": "along c (towards a neighbouring Mn)", "isotope": "35Cl", "quadrupole_coupling_size_MHz": 24.9, "highest_NQR_line_MHz": 12.5}}}, "ground_state": {"method": "r²SCAN+U+rVV10", "program": "dft", "energy_above_hull_meV_per_atom": 48, "magnetic_order": "antiferromagnetic"}, "notes_on_the_results": {"notes": ["By Löwdin's projections, Cl's p orbital along the axis of Vzz holds 1.78 electrons, and the two across it 1.93 each on average. These counts move charge from anions to cations, so they compare only between sites with like neighbours, and to about 0.03 electron. In our tests an imbalance of under 0.2 electron followed the gradient poorly.", "The remaining notes are on the crystal's structure and ground state.", "The crystal's relaxation moved far from the starting structure.", "The crystal's relaxation began in space group I4cm with 10 atoms in the primitive cell, and ended within 0.03 Å of the higher symmetry of space group P4/mmm."]}, "run_times": {"this_property": ["r²SCAN+U+rVV10 single point with electric field gradients (10 atoms, 5×5×5 k-mesh, spin-polarised): 78 s on 4 vCPUs (Intel Xeon).", "r²SCAN+U+rVV10 single point (10 atoms, 5×5×5 k-mesh, spin-polarised): 1.9 min on 4 vCPUs (Intel Xeon).", "Together these used 13 vCPU-minutes."]}}